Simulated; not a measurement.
{"formula": "BaSrOSe", "space_group": "Pca2_1", "property": "effective masses", "method": {"name": "r²SCAN+rVV10 without spin–orbit coupling or phonons, as the bare bands' conductivity masses, averaged over each edge's carriers at 300 K", "program": "The DFT code and BoltzTraP2 26.3.1", "known_error": "In our tests against HSE06 with spin–orbit coupling, r²SCAN's mean masses were 8% off for the electrons of 12 semiconductors and 13% off for the holes of nine, which were mostly too light."}, "notes": ["A carrier's mass is the harmonic mean over directions.", "The distance to the next band is the least at one k-point, among the states within 0.1 eV of the edge.", "Values are capped at 50 mₑ. A heavier mass is only rough, and the interpolation's noise can make it far too light.", "Coordinates of k are in the reciprocal axes of the conventional cell.", "The remaining notes are on the crystal's structure and ground state.", "The gap in r²SCAN+rVV10 is typically 20 to 30% too narrow, by our tests."], "caution": "Some of these results are doubtful; see the notes after them.", "structure": {"cell": {"a": 6.875, "b": 10.425, "c": 6.65}, "sites": [["Ba", "4a", 0.004, 0.1636, 0], ["Sr", "4a", 0.1058, 0.5745, 0.0966], ["O", "4a", 0.0786, 0.5949, 0.4551], ["Se", "4a", 0.011, 0.156, 0.4944]], "relaxed_in": "r²SCAN+rVV10", "starting_structure": "a calculated one from the Open Quantum Materials Database"}, "values": {"electron_mass_mₑ": 0.4, "electron_masses_by_direction_mₑ": {"along b": 0.3, "along a": 0.44, "along c": 0.51}, "electron_density_of_states_mass_mₑ": 0.39, "effective_density_of_conduction_states_at_300_K_per_cm3": 6.1e+18, "conduction_bottom_at": "Γ", "distance_to_the_next_conduction_band_eV": 0.12, "hole_mass_mₑ": 0.83, "hole_masses_by_direction_mₑ": {"along c": 0.34, "along a": 1.6, "along b": "over 50"}, "hole_density_of_states_mass_mₑ": 2.1, "effective_density_of_valence_states_at_300_K_per_cm3": 7.9e+19, "valence_top_at": "Γ", "distance_to_the_next_valence_band_eV": 0.0}, "ground_state": {"method": "r²SCAN+rVV10", "program": "dft", "energy_above_hull_meV_per_atom": 152, "magnetic_order": "none"}, "notes_on_the_results": {"notes": ["Holes, whose edge lies at Γ: 0.34 mₑ along c, 1.64 along a and 120 along b, with a harmonic mean of 0.83. Their density-of-states mass, with all bands and valleys, is 2.14 mₑ. At the edge's own wavevector, the next band lies 0.07 eV lower. Among the states within 0.1 eV of the edge, that vertical distance falls to zero.", "With spin–orbit coupling the valence top is at the zone-boundary point k = (0, 0.5, 0), so the holes' masses may differ from these."]}, "run_times": {"this_property": ["r²SCAN+rVV10 single point with band energies, 6 runs (16 atoms, 24 k-points): from 11 s (bands at 30 k-points) to 76 s (bands at 320 k-points) on 16 vCPUs (AMD EPYC), summing to 4.2 min.", "BoltzTraP2, band interpolation and Boltzmann transport (16 atoms, 10 bands, 632 irreducible k-points): 12 s on 4 vCPUs (AMD EPYC).", "Together these used 67 vCPU-minutes."]}}